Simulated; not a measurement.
{"formula": "Cd2SeS", "space_group": "P-4m2", "property": "point defect", "of": {"defect": "S on Se's site"}, "method": {"name": "r²SCAN+rVV10 supercell at one k-point, searched from several starting structures in PBEsol, corrected for its size, and set against HSE06's band edges", "program": "VASP 6.6.1, with our DFT code for the band edges and the permittivity, and pydefect 0.10.1 for the correction"}, "notes": ["Charges from +2 to −2 were calculated, in a supercell of 48 atoms whose images lie 11.2 Å apart. There, at one mean-value k-point, away from Γ, VASP relaxed 14 defect structures with PBEsol, and then, with r²SCAN+rVV10, the best at each charge that the defect held. A relaxation stops, often at its first step in the second functional, once it is predicted to gain under 4 meV more in the first or 8 meV in the second, and that gain is counted. One that runs out of steps may have up to 50 meV left. The size correction (after Kumagai and Oba) uses a static permittivity of 9.4.", "An electron that might trap itself beside it wasn't sought. Only the nearest neighbours are listed, so longer bonds may be left out.", "The remaining notes are on the crystal's structure and ground state.", "The gap in r²SCAN+rVV10 is typically 20 to 30% too narrow, by our tests."], "values": {"host_band_gap_eV": 1.76, "stable_charges": [0], "transition_levels": [], "formation_energy_with_fermi_level_at_valence_band_top_eV": {"+2": 0.88, "0": -0.04}, "formation_energy_with_fermi_level_in_mid_gap_eV": -0.04, "growth_for_these_energies": {"favours_the_defect": "most", "chemical_potentials_from_elements_at_0_K_eV": {"S": -0.12, "Se": 0.0}, "in_equilibrium_with": ["the phases into which the crystal would decompose, in its place", "solid CdS from the Materials Project", "solid CdSe from the Materials Project"]}}, "structure": {"cell": {"a": 4.226, "c": 5.973}, "sites": [["Cd", "2g", 0, 0.5, 0.2621], ["Se", "1a", 0, 0, 0], ["S", "1c", 0.5, 0.5, 0.5]], "relaxed_in": "r²SCAN+rVV10", "starting_structure": "a calculated one from the Open Quantum Materials Database"}, "ground_state": {"method": "r²SCAN+rVV10", "program": "our DFT code", "energy_above_hull_meV_per_atom": 7, "magnetic_order": "none"}, "notes_on_the_results": {"notes": ["Aligned by the mean electrostatic potential, HSE06's valence-band top lies 0.31 eV below r²SCAN+rVV10's, and its conduction-band bottom 0.25 eV above r²SCAN+rVV10's, whose gap is 1.20 eV with the supercell's settings. Unless it is said below, a deep level stays put while those edges move, so its depth changes by that edge's shift.", "The defect is neutral at every Fermi level, with no level in the gap. No positive state was found to be stable in the gap (though the crossing (+2/0) lies only 0.46 eV inside the valence band).", "At a charge of 0, it has 4 Cd at 2.54 Å, where Se had 4 Cd at 2.63 Å.", "These energies put the crystal 7 meV per atom above its competing phases of other formulas, which is within the functional's error, so it is taken as level with them, which narrows the chemical potentials' range or fixes them.", "When neutral it costs about nothing, so it mixes freely with the host."], "on_the_method": {"known_error": "This sort of defect wasn't checked systematically, but donors' levels deeper than 0.1 eV were 0.4 eV from measured ones on average, and anion vacancies' 0.6 eV; formation energies were 0.5 eV off for Schottky and Frenkel pairs, nearly all in halides, and a like calculation of neutral oxygen vacancies was 0.8 eV off."}}, "run_times": {"this_property": ["Our DFT code, r²SCAN single point, 2 runs (4 atoms): 4 s (96 k-points) and 8 s (392 k-points) on 4 vCPUs (AMD EPYC).", "Our DFT code, r²SCAN single point with band energies, 2 runs (4 atoms, 96 k-points): 6 s (bands at 3 k-points) and 7 s (bands at 78 k-points) on 4 vCPUs (AMD EPYC).", "Our DFT code, HSE06 single point with band energies (4 atoms, 245 k-points, bands at 1 k-point): 75 s on 16 vCPUs (Intel Xeon).", "Our DFT code, r²SCAN single point with band energies (4 atoms, 245 k-points, bands at 4 k-points): 10 s on 4 vCPUs (Intel Xeon).", "Our DFT code, r²SCAN DFPT Γ-point phonons, permittivity and Born charges with their ground state (4 atoms, 216 k-points, 1,000-point k-mesh for the density and further k-points of its own for the field's response): 3.3 min on 4 vCPUs (Intel Xeon).", "pydefect, finite-size charge corrections, 12 runs: 2 to 3 s each on 4 vCPUs, summing to 26 s.", "Its runs, timed or not, include those on the perfect crystal, and any on an element, but not those behind its hull of competing phases."]}}